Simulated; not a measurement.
{"title": "F* + H* → HF(g), at the two atoms of one dimer (Ge–F and Ge–H) on otherwise Cl-covered Ge(001)-2×1", "sort": "recombinative desorption", "process": "epitaxy on Ge from the vapour, or its doping, pretreatment or contamination", "equation": "F* + H* → HF(g)", "surface": "Cl-covered Ge(001)-2×1: rows of dimers, eight to a cell. Each dangling bond bears Cl, except at the reacting site. The site is the two atoms of one dimer (Ge and Ge), of which the first bears F and the second H. In the equation, * marks a group on the surface.", "series": [{"series": "recombinative desorption, as the reaction changes (crystal: Ge; face: (001)-2×1; cover of the other sites: Cl; site: the two atoms of one dimer)", "what_changes": "the reaction", "here": "F* + H* → HF(g), at the two atoms of one dimer (Ge–F and Ge–H)"}, {"series": "recombinative desorption, as the crystal changes (reaction: F* + H* → HF(g); face: (001)-2×1; cover of the other sites: Cl; site: the two atoms of one dimer)", "what_changes": "the crystal", "here": "Ge, at the two atoms of one dimer (Ge–F and Ge–H)"}, {"series": "recombinative desorption, as the cover of the other sites changes (reaction: F* + H* → HF(g); crystal: Ge; face: (001)-2×1; at the two atoms of one dimer (Ge–F and Ge–H))", "what_changes": "the cover of the other sites", "here": "Cl"}, {"series": "recombinative desorption, as the site's atoms change (reaction: F* + H* → HF(g); crystal: Ge; face: (001)-2×1; cover of the other sites: Cl; site: the two atoms of one dimer)", "what_changes": "the site's atoms", "here": "at the two atoms of one dimer (Ge–F and Ge–H)"}], "method": {"slab": "The slab has 7 atomic layers, and was built at the bulk's r²SCAN+rVV10 lattice constants. Its lowest two layers are held, as is the underside's ending of H. The top's reconstruction and cover were chosen, and weren't tested against others. For this record DFT relaxed all but the 64 held atoms of the slab's 160 (Ge₁₁₂H₃₃Cl₁₄F), in a periodic cell of 16.00 by 16.00 Å at 90° (2.56 nm²) that is 25 Å high.", "dft": "Plane-wave PAW DFT in our DFT code, with a cutoff of 570 eV (around which the plane waves fade out), the single k-point (0.25, 0.25), Gaussian smearing of 0.02 eV and a dipole correction. Each gas is one molecule in a box, at the same cutoff. Structures were converged on r²SCAN+rVV10's own forces, to 0.03 eV/Å unless a doubt says otherwise, by our optimiser, in which a learned potential only chooses the next point. Each energy is then a single point with a search for lower electronic states, magnetic ones included. The values in HSE06-D3(BJ), rev-vdW-DF2 and RPBE are such single points on r²SCAN+rVV10's structures, and not those methods' own minima or saddles. RPBE has no dispersion term, so can put a state that dispersion binds, as it does a large adsorbed molecule, far too high.", "search": "Paths were searched with the potential PET-MAD (PET-MAD-S 1.6, learned from r²SCAN without spin), with D3(BJ) added. From 3 choices of reacting atoms it relaxed 189 poses with the bonds half made, tried to climb from 3 of them to saddles, and drove the bonds from 20 other starts, and found 23 paths, repeats included. One of the lowest paths was then tried in DFT. Each saddle has a negative curvature in DFT, and was followed down on both sides. A lower path, or another reaction altogether, may exist.", "clusters": "A value “on a cluster” is the slab's in HSE06-D3(BJ), plus the named method's less HSE06-D3(BJ)'s on H13FGe9, which is cut from each structure around the reacting atoms, with H on its 12 cut bonds. A gas is its own cluster. Those runs are our DFT code's, all-electron and scalar-relativistic, with the functionals in x2c-TZVPPall with added diffuse functions, and with no counterpoise correction. Whatever the cluster leaves out, such as most of a molecule's binding by dispersion, stays the hybrid's. As a test of the cut, the change from r²SCAN+rVV10 to HSE06-D3(BJ) in the barrier differs by 0.01 eV between cluster and slab, or 1% of that value.", "zero_point_terms": "They are harmonic, from the vibrations of 8 atoms at and around the reacting bonds, with all the others held. Each is for r²SCAN+rVV10's own states, and needn't suit a method whose value is between others.", "warnings": "The optimiser's points go through the program's interface for dynamics, which can warn of a trajectory's energy whenever the search jumps to an unrelated structure. A real change of electronic state at a given structure shows against its single point, and is then listed as a doubt."}, "known_errors": ["This sort of step missed our check against measurements. Against 6 measured barriers to the desorption of H₂ from Si, Ge and diamond, and of HCl and HBr from Ge, with zero-point terms added and the lowest of our mechanisms for each, r²SCAN+rVV10 was off by 0.33 eV on average (15% of their mean size), and too high in 4. On the same structures the error was 0.34 eV (15%) in HSE06-D3(BJ), 0.43 eV (19%) in rev-vdW-DF2, 0.49 eV (21%) in RPBE. Of 8 differences over 0.3 eV between those cases, r²SCAN+rVV10 had the right sign in 8, and was off by 0.63 eV (39%) on average. Most of the references rest on desorption peaks with an assumed prefactor, and are uncertain by about 15%. The largest misses, on diamond, are each for one mechanism. ", "In 94 random steps of this kind, a second search with two to four times the tries found a path more than 0.1 eV lower, or one with no barrier, in 6, where barriers averaged 1.0 eV. Six slower ones hadn't ended, and neither search can find a mechanism that wasn't among its routes.", "On our structures, mostly of non-metals, VASP's single points repeated 133 of r²SCAN+rVV10's barriers to 0.008 eV on average (1% of their mean size), and 159 reaction energies to 0.012 eV (1%). A finer k-mesh moved such values by under 0.01 eV on average (under 1%), and by 0.17 eV at most.", "Energies are electronic ones, extrapolated to no smearing, with no zero-point, thermal or entropy terms and no spin–orbit coupling. They hold for this slab and coverage, and the slab's size wasn't varied for this case."], "reacting_bonds": {"site_and_mechanism": "the two groups join and leave", "bonds_to_form": ["F159–H160"], "bonds_to_break": ["Ge12–H160"], "pairs_that_the_search_drew_together": ["Ge11–H160"], "bonds_free_to_break_or_stay": ["Ge11–F159"]}, "outcome": "One saddle was found on the path.", "values": [{"quantity": "barrier", "definition": "The energy of the saddle less that of the surface before the step.", "eV": {"r²SCAN+rVV10": 1.71, "HSE06-D3(BJ)": 1.76, "rev-vdW-DF2": 1.47, "RPBE": 1.56, "ωB97M-V on a cluster": 1.9}, "agreement": "The slab's 3 methods with dispersion span 0.29 eV, or 17% of r²SCAN+rVV10's value.", "zero_point_term_to_add_eV": {"r²SCAN+rVV10": -0.08}}, {"quantity": "reverse barrier", "definition": "The energy of the saddle less that of the path's end.", "eV": {"r²SCAN+rVV10": 0.69, "HSE06-D3(BJ)": 0.84, "rev-vdW-DF2": 0.85, "RPBE": 0.86, "ωB97M-V on a cluster": 0.93}, "agreement": "The slab's 3 methods with dispersion span 0.16 eV, or 23% of r²SCAN+rVV10's value.", "zero_point_term_to_add_eV": {"r²SCAN+rVV10": -0.13}}, {"quantity": "reaction energy", "definition": "The energy of the products apart less that of the surface before the step. It's negative where the step releases energy. The surface after is the lowest of 3 relaxed forms.", "eV": {"r²SCAN+rVV10": 1.65, "HSE06-D3(BJ)": 1.44, "rev-vdW-DF2": 1.19, "RPBE": 0.98, "ωB97M-V on a cluster": 1.6}, "agreement": "The slab's 3 methods with dispersion agree on the sign, and span 0.46 eV, or 28% of r²SCAN+rVV10's value. RPBE, without dispersion, has the same sign as r²SCAN+rVV10.", "zero_point_term_to_add_eV": {"r²SCAN+rVV10": -0.01}}, {"quantity": "reaction energy before anything leaves", "definition": "The energy of the path's end less that of the surface before the step.", "eV": {"r²SCAN+rVV10": 1.02, "HSE06-D3(BJ)": 0.92, "rev-vdW-DF2": 0.62, "RPBE": 0.7, "ωB97M-V on a cluster": 0.97}, "agreement": "The slab's 3 methods with dispersion agree on the sign, and span 0.40 eV, or 39% of r²SCAN+rVV10's value. RPBE, without dispersion, has the same sign as r²SCAN+rVV10.", "zero_point_term_to_add_eV": {"r²SCAN+rVV10": 0.05}}, {"quantity": "desorption energy of what leaves", "definition": "The energy of the products apart less that of the path's end. It includes the surface's relaxation afterwards, and no barrier to it was searched for.", "eV": {"r²SCAN+rVV10": 0.63, "HSE06-D3(BJ)": 0.52, "rev-vdW-DF2": 0.57, "RPBE": 0.28, "ωB97M-V on a cluster": 0.63}, "agreement": "The slab's 3 methods with dispersion agree on the sign, and span 0.11 eV, or 17% of r²SCAN+rVV10's value. RPBE, without dispersion, has the same sign as r²SCAN+rVV10.", "zero_point_term_to_add_eV": {"r²SCAN+rVV10": -0.06}}], "rate_constants": {"about": "log₁₀ of rates in s⁻¹ over one saddle at one site, by harmonic transition-state theory. Each takes its method's energies, and r²SCAN+rVV10's quantum vibrations of the atoms that the zero-point terms cover, with those under 50 cm⁻¹ raised to that. The spread is that of the methods with dispersion. It isn't the whole error, since tunnelling, other paths, anharmonic motion and the other atoms' entropy are left out. None is given where a barrier is too low for the theory, or from a molecule that the method binds by under 3kT. They haven't been checked against measurements, and aren't rates of growth or etching.", "tables": [{"of": "From the surface before the step over the saddle.", "rates": [{"celsius": 300, "log10_per_second": {"r²SCAN+rVV10": -1.4, "HSE06-D3(BJ)": -1.9, "rev-vdW-DF2": 0.7, "RPBE": -0.1, "ωB97M-V on a cluster": -3.1}, "spread_in_decades": 3.8}, {"celsius": 400, "log10_per_second": {"r²SCAN+rVV10": 0.7, "HSE06-D3(BJ)": 0.4, "rev-vdW-DF2": 2.5, "RPBE": 1.9, "ωB97M-V on a cluster": -0.7}, "spread_in_decades": 3.2}, {"celsius": 500, "log10_per_second": {"r²SCAN+rVV10": 2.4, "HSE06-D3(BJ)": 2.0, "rev-vdW-DF2": 3.9, "RPBE": 3.3, "ωB97M-V on a cluster": 1.1}, "spread_in_decades": 2.8}]}, {"of": "Backwards from the path's end over the saddle. The molecule can desorb instead, so this doesn't rank gases by how readily they react.", "rates": [{"celsius": 300, "log10_per_second": {"r²SCAN+rVV10": 7.5, "HSE06-D3(BJ)": 6.2, "rev-vdW-DF2": 6.0, "RPBE": 6.0, "ωB97M-V on a cluster": 5.4}, "spread_in_decades": 2.1}, {"celsius": 400, "log10_per_second": {"r²SCAN+rVV10": 8.2, "HSE06-D3(BJ)": 7.1, "rev-vdW-DF2": 7.0, "RPBE": 7.0, "ωB97M-V on a cluster": 6.4}, "spread_in_decades": 1.8}, {"celsius": 500, "log10_per_second": {"r²SCAN+rVV10": 8.8, "HSE06-D3(BJ)": 7.9, "rev-vdW-DF2": 7.7, "RPBE": 7.7, "ωB97M-V on a cluster": 7.2}, "spread_in_decades": 1.6}]}]}, "states": {"about": "All of these are r²SCAN+rVV10's, unless a key names another method. An atom's number is its place in the cell, and a bonded neighbour is any atom within about 1.3 times the sum of the covalent radii, which at a saddle can be a mere contact. Energies count from the surface before the step, with any arriving gas far away. An imaginary wavenumber is from DFT's curvature along a direction that the optimiser's model gave, so its size is a lower limit. Stiff vibrations are the harmonic ones above 1300 cm⁻¹, of the atoms around the reacting bonds alone. Bader's charges are left out where their basins were doubtful, and on a slab with covalent bonds between like atoms, where their signs can mislead. Löwdin's are on another scale, and are too positive by the electrons that their orbitals miss, as their mean shows. A slab's gap and edges are those of the whole thin slab at its k-points, surface states and underside included, so they aren't the material's own. Those points omit Γ, so they can overstate even the slab's gap, and serve only to compare states. Where a molecule has no bound empty level, its LUMO is a state of its box. The dipole is the whole cell's, and is positive where its positive end is on top.", "in_order": [{"state": "the surface before the step", "is": "a minimum", "energy_eV": 0.0, "lengths_Å": {"F159–H160": 3.66, "Ge12–H160": 1.53, "Ge11–H160": 3.38, "Ge11–F159": 1.74}, "stiff_vibrations_per_cm": [2107], "bonded_neighbours_Å": {"Ge11": "F159 1.74, Ge23 2.45, Ge27 2.45, Ge12 2.51", "Ge12": "H160 1.53, Ge28 2.44, Ge24 2.44, Ge11 2.51", "F159": "Ge11 1.74", "H160": "Ge12 1.53"}, "loewdin_charges_e": {"Ge11": 0.62, "Ge12": 0.11, "F159": -0.46, "H160": 0.03, "mean of all atoms": 0.03}, "gap_eV": {"r²SCAN+rVV10": 1.75, "HSE06-D3(BJ)": 2.15}, "band_edges_from_the_vacuum_eV": {"r²SCAN+rVV10": {"highest_filled": -6.57, "lowest_empty": -4.82}, "HSE06-D3(BJ)": {"highest_filled": -6.83, "lowest_empty": -4.68}}, "dipole_e_Å": -2.01}, {"state": "the path's start", "is": "a minimum", "energy_eV": 0.0, "lengths_Å": {"F159–H160": 3.66, "Ge12–H160": 1.53, "Ge11–H160": 3.38, "Ge11–F159": 1.74}}, {"state": "the saddle", "is": "a saddle", "energy_eV": 1.71, "lengths_Å": {"F159–H160": 1.23, "Ge12–H160": 1.82, "Ge11–H160": 2.24, "Ge11–F159": 1.97}, "angles_deg": {"Ge12–H160–F159": 137, "Ge11–F159–H160": 85}, "imaginary_wavenumber_per_cm": 1116, "bonded_neighbours_Å": {"Ge11": "F159 1.97, Ge23 2.44, Ge27 2.44, Ge12 2.50", "Ge12": "H160 1.82, Ge28 2.46, Ge24 2.46, Ge11 2.50", "F159": "H160 1.23, Ge11 1.97", "H160": "F159 1.23, Ge12 1.82"}, "loewdin_charges_e": {"Ge11": 0.44, "Ge12": -0.07, "F159": -0.4, "H160": 0.29, "mean of all atoms": 0.03}, "gap_eV": {"r²SCAN+rVV10": 1.75, "HSE06-D3(BJ)": 2.16}, "dipole_e_Å": -1.94}, {"state": "the path's end", "is": "a minimum", "energy_eV": 1.02, "lengths_Å": {"F159–H160": 0.97, "Ge12–H160": 4.04, "Ge11–H160": 2.74, "Ge11–F159": 2.22}, "stiff_vibrations_per_cm": [3038], "bonded_neighbours_Å": {"Ge11": "F159 2.22, Ge23 2.45, Ge27 2.46, Ge12 2.57", "Ge12": "Ge24 2.53, Ge28 2.54, Ge11 2.57", "F159": "H160 0.97, Ge11 2.22", "H160": "F159 0.97"}, "loewdin_charges_e": {"Ge11": 0.35, "Ge12": 0.0, "F159": -0.38, "H160": 0.45, "mean of all atoms": 0.03}, "gap_eV": {"r²SCAN+rVV10": 1.65, "HSE06-D3(BJ)": 2.05}, "dipole_e_Å": -1.81}, {"state": "the surface after the step", "is": "a minimum", "bonded_neighbours_Å": {"Ge11": "Ge12 2.53, Ge23 2.53, Ge27 2.53", "Ge12": "Ge28 2.44, Ge24 2.44, Ge11 2.53"}, "loewdin_charges_e": {"Ge11": 0.01, "Ge12": 0.26, "mean of all atoms": 0.03}, "gap_eV": {"r²SCAN+rVV10": 1.1, "HSE06-D3(BJ)": 1.51}, "band_edges_from_the_vacuum_eV": {"r²SCAN+rVV10": {"highest_filled": -6.46, "lowest_empty": -5.36}, "HSE06-D3(BJ)": {"highest_filled": -6.7, "lowest_empty": -5.19}}, "dipole_e_Å": -1.9}, {"state": "the leaving gas", "is": "a molecule of HF", "lengths_Å": {"F159–H160": 0.92}, "stiff_vibrations_per_cm": [4092], "bonded_neighbours_Å": {"F159": "H160 0.92", "H160": "F159 0.92"}, "loewdin_charges_e": {"F159": -0.46, "H160": 0.53, "mean of all atoms": 0.04}, "homo_lumo_gap_eV": {"r²SCAN+rVV10": 9.73, "HSE06-D3(BJ)": 10.74}}]}, "structures": {"about": "Positions in Å of the reacting groups and the atoms that hold them, with the vacuum along +z. The slab is periodic in its plane, so two bonded atoms may be printed a cell apart. The minima and saddles are r²SCAN+rVV10's.", "the path's start": "Ge11 8.79 8.00 15.32; Ge12 11.30 8.00 15.39; Ge23 8.09 6.00 14.08; Ge24 11.90 6.03 14.08; Ge27 8.09 10.00 14.08; Ge28 11.90 9.97 14.08; F159 8.16 8.00 16.94; H160 11.82 8.00 16.82", "the saddle": "Ge11 8.97 8.00 15.07; Ge12 11.43 8.00 15.54; Ge23 8.07 5.96 14.08; Ge24 11.91 6.06 14.11; Ge27 8.07 10.04 14.08; Ge28 11.91 9.94 14.11; F159 9.01 8.00 17.04; H160 10.24 8.00 16.91", "the path's end": "Ge11 9.04 7.95 15.13; Ge12 11.51 7.99 15.85; Ge23 8.12 6.02 13.95; Ge24 11.90 6.17 14.12; Ge27 8.08 9.98 14.12; Ge28 11.89 9.83 14.15; F159 8.04 7.41 17.04; H160 8.01 6.45 17.17"}, "run_times": ["relaxations with the learned potential PET-MAD and D3(BJ) (160 atoms): 35 s on 8 vCPUs (AMD EPYC).", "search for the step's paths with the learned potential PET-MAD and D3(BJ) (160 atoms): 1,849 s on 16 vCPUs (Intel Xeon).", "r²SCAN+rVV10 relaxation in our DFT code, with the learned potential PET-MAD choosing the steps, 4 runs (158 to 160 atoms): 328 to 445 s each on 16 vCPUs (Intel Xeon).", "r²SCAN+rVV10 single point in our DFT code, with a search for lower electronic states, 8 runs (158 to 160 atoms): 321 to 4,195 s each on 16 vCPUs (AMD EPYC, Intel Xeon, Intel Xeon 6975P-C).", "r²SCAN+rVV10 search for saddles and their ends in our DFT code, with the learned potential PET-MAD choosing the steps (160 atoms): 1,976 s on 16 vCPUs (Intel Xeon).", "r²SCAN+rVV10 relaxation of a molecule in our DFT code, with the learned potential PET-MAD choosing the steps (2 atoms): 14 s on 8 vCPUs (Intel Xeon).", "r²SCAN+rVV10 single point of a molecule in our DFT code, with a search for lower electronic states (2 atoms): 19 s on 8 vCPUs (Intel Xeon).", "rev-vdW-DF2 single point of a molecule in our DFT code, with a search for lower electronic states (2 atoms): 19 s on 8 vCPUs (Intel Xeon).", "RPBE single point of a molecule in our DFT code, with a search for lower electronic states (2 atoms): 11 s on 8 vCPUs (Intel Xeon).", "HSE06-D3(BJ) single point of a molecule in our DFT code, with a search for lower electronic states (2 atoms): 18 s on 8 vCPUs (Intel Xeon).", "rev-vdW-DF2 single point in our DFT code, with a search for lower electronic states (160 atoms): 316 s on 16 vCPUs (Intel Xeon).", "RPBE single point in our DFT code, with a search for lower electronic states (160 atoms): 696 s on 16 vCPUs (Intel Xeon Platinum 8259CL).", "HSE06-D3(BJ) single point in our DFT code, with a search for lower electronic states (160 atoms): 48 s on one H100.", "rev-vdW-DF2 single points on 3 structures in our DFT code, with a search for lower electronic states (160 atoms): 1,129 s on 16 vCPUs (Intel Xeon).", "RPBE single points on 3 structures in our DFT code, with a search for lower electronic states (160 atoms): 826 s on 16 vCPUs (Intel Xeon 6975P-C).", "HSE06-D3(BJ) single points on 3 structures in our DFT code, with a search for lower electronic states (160 atoms): 139 s on one H100.", "r²SCAN+rVV10 force constants by finite differences in our DFT code, 4 runs (158 to 160 atoms): 1,543 to 3,247 s each on 16 vCPUs (AMD EPYC, Intel Xeon, Intel Xeon 6975P-C).", "r²SCAN+rVV10 force constants by finite differences in our DFT code (2 atoms): 42 s on 8 vCPUs (Intel Xeon).", "single points of a molecule or a capped cluster in HSE06-D3(BJ), ωB97M-V, r²SCAN+rVV10, in a triple-zeta basis, in our DFT code, 3 runs (23 atoms): 38 to 56 s each on 16 vCPUs (AMD EPYC 9755, Intel Xeon).", "single points of a molecule or a capped cluster in HSE06-D3(BJ), ωB97M-V, r²SCAN+rVV10, in a triple-zeta basis, in our DFT code, 2 runs (2 to 21 atoms): 3 to 54 s each on 8 vCPUs (AMD EPYC 9755)."]}